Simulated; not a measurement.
{"series": "The resistance of grain boundaries in CuAl2 (θ phase): symmetric tilt about [010]", "what_changes": "the tilt angle, which is 0° on (001). A member keeps its usual name, which may be another description of the same boundary.", "about": "These values are gathered from the members' own records, and the series may have further members that aren't given here. A pair of members is compared in the methods that have both. The methods disagree on it if two put it in opposite orders, each by more than any stated margin, and it's otherwise too close to tell if one is within that margin. Signs are counted likewise. A percentage is null where the mean size is within the margin. Agreement between methods doesn't show that they're right.", "quantities": [{"quantity": "the specific resistance at 300 K, in fΩ m²", "methods_and_checks": ["Landauer transmission from plane-wave DFT, in r²SCAN, PBEsol and LAK (the meta-GGA of Lebeda, Aschebrock and Kümmel), across one flat, ordered boundary that r²SCAN relaxed from potentials' proposals. The resistance leaves out the perfect crystals' ballistic one. We found no usable measurement of the resistance of a boundary or fault in such a compound. On elemental metals' clean boundaries this method missed its lab check, as in earlier studies, since real polycrystals resisted up to several times as much."], "members": [{"member": "(103)[010] symmetric tilt boundary, at 30°", "note": "Its disturbed atoms lie in separate layers, or spread over more than 9 Å, so it may include a fault beside the named boundary, and its values are those of the whole.", "r²SCAN": 0.839, "PBEsol": 0.778, "LAK": 0.884}, {"member": "(102)[010] symmetric tilt boundary, at 44°", "note": "Its disturbed atoms lie in separate layers, or spread over more than 9 Å, so it may include a fault beside the named boundary, and its values are those of the whole.", "r²SCAN": 0.815, "PBEsol": 0.738, "LAK": 0.848}, {"member": "(101)[010] symmetric tilt boundary, at 77°", "note": "Its disturbed atoms lie in separate layers, or spread over more than 9 Å, so it may include a fault beside the named boundary, and its values are those of the whole. Few or none of the search's random starts led straight to this form, so a lower one may well exist.", "r²SCAN": 0.685, "PBEsol": 0.629, "LAK": 0.717}, {"member": "(201)[010] symmetric tilt boundary, at 116°", "note": "Its disturbed atoms lie in separate layers, or spread over more than 9 Å, so it may include a fault beside the named boundary, and its values are those of the whole.", "r²SCAN": 0.885, "PBEsol": 0.832, "LAK": 0.904}, {"member": "(301)[010] symmetric tilt boundary, at 135°", "note": "Its disturbed atoms lie in separate layers, or spread over more than 9 Å, so it may include a fault beside the named boundary, and its values are those of the whole.", "r²SCAN": 0.964, "PBEsol": 0.874, "LAK": 1.0}, {"member": "(501)[010] symmetric tilt boundary, at 152°", "note": "Its disturbed atoms lie in separate layers, or spread over more than 9 Å, so it may include a fault beside the named boundary, and its values are those of the whole.", "r²SCAN": 1.05, "PBEsol": 0.986, "LAK": 1.09}], "agreement": {"margin": 0.02, "all methods": {"on_each_member's_sign": {"agree": 6, "disagree": 0}, "on_each_pair's_order": {"agree": 14, "disagree": 0, "too_close_to_tell": 1}}, "PBEsol against r²SCAN": {"on_each_member's_sign": {"agree": 6, "disagree": 0}, "on_each_pair's_order": {"agree": 15, "disagree": 0}, "mean_difference": -0.0668, "mean_absolute_difference_as_percent_of_the_mean_size": 7.7, "mean_absolute_difference_in_changes_between_members_as_percent_of_their_mean_size": 10.8}, "LAK against r²SCAN": {"on_each_member's_sign": {"agree": 6, "disagree": 0}, "on_each_pair's_order": {"agree": 14, "disagree": 0, "too_close_to_tell": 1}, "mean_difference": 0.0342, "mean_absolute_difference_as_percent_of_the_mean_size": 3.9, "mean_absolute_difference_in_changes_between_members_as_percent_of_their_mean_size": 6.8}}}]}